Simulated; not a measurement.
{"formula": "Mg6FeVO8", "space_group": "Cmmm", "property": "altermagnetism and spin splitting", "method": {"name": "r²SCAN+U (U = 2.5 eV on Fe and 1 eV on V)", "program": "dft", "known_error": "Its classing of a given order agreed with a second analysis for all 137 antiferromagnets in our tests, so it is as sure as the calculated order and structure."}, "notes": ["These values belong to the calculated collinear order, which may well not be the real one, and another order would have others.", "In the calculated order, spins are opposed in all of the Fe–Fe pairs at 4.24 Å and in all of the V–V pairs at 4.24 Å. The real crystal's pattern can be another.", "The remaining notes are on the crystal's structure and ground state.", "In our tests on oxides, the gap in r²SCAN with a U missed measured ones by 0.5 eV on average, and was about as often too wide as too narrow.", "r²SCAN+U can choose the wrong magnetic order, or give one to a crystal that really has none.", "With a U, an order of the d orbitals can distort a crystal far more than it really does."], "caution": "The crystal's structure or ground state is in some doubt; see the notes after the results.", "values": {"is_altermagnet": false, "largest_spin_moment_within_a_sphere_μB": 3.43}, "structure": {"cell": {"a": 5.977, "b": 6.002, "c": 8.529}, "sites": [["Mg", "2a", 0, 0, 0], ["Mg", "2d", 0, 0, 0.5], ["Mg", "8m", 0.25, 0.25, 0.2504], ["Fe", "2b", 0.5, 0, 0], ["V", "2c", 0.5, 0, 0.5], ["O", "4e", 0.25, 0.25, 0], ["O", "4f", 0.25, 0.25, 0.5], ["O", "4k", 0, 0, 0.2495], ["O", "4l", 0, 0.5, 0.2507]], "relaxed_in": "r²SCAN+U (U = 2.5 eV on Fe and 1 eV on V)", "starting_structure": "a calculated one from the Materials Project"}, "ground_state": {"method": "r²SCAN+U", "program": "dft", "energy_above_hull_meV_per_atom": 64, "magnetic_order": "antiferromagnetic"}, "notes_on_the_results": {"notes": ["It isn't an altermagnet, since a translation takes one spin's atoms to the other's, which makes the two spins' bands the same at every k-point. None of the orders that were searched is one.", "The remaining notes are on the crystal's structure and ground state.", "The crystal's structure is within 0.1 Å of space group P4/mmm.", "The crystal's relaxation began in space group P4/mmm with 16 atoms in the primitive cell, and didn't keep that symmetry.", "Another structure of this formula, one from the Materials Project in space group P4/mmm too but with its atoms arranged differently, lies 6 meV per atom below the crystal.", "The lowest calculated mixture of competing phases rests on the fitted energy of Fe, with which that metal's compounds are usually off by 0.1 eV for each of its atoms, and seldom by over 0.3. Alloys and other metal-rich compounds of Fe are left out in r²SCAN+U, and one of them might lower the mixture."]}}